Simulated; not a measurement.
{"formula": "HfRhGe2", "space_group": "Pbam", "property": "orbital make-up of the electronic states", "method": {"name": "r²SCAN, with Löwdin's projections of the states", "program": "our DFT code", "known_error": "In our tests on 61 crystals, our DFT code and VASP agreed within 0.05 eV on a centre and 1 point on a share nine times in ten, but another choice of orbitals often changes a share by 10 to 60% of itself, and typically moves a centre by 0.1 eV, or by 0.3 for an early metal's d and 0.7 for a metal's p."}, "notes": ["Our DFT code projects the states on free atoms' orbitals, made orthogonal by Löwdin's method, and our own script averages over energy, so counts and shares are approximate.", "A shell's centre is the mean energy of the middle 80% of its filled states, over all its element's atoms, and its marks are the means around their 10% and 90% points. Its count includes its share of the bonds, so a formally empty shell has one too.", "Energies are from the Fermi level, and states are counted down to −12 eV, or −17 for Hf 5d, Ge 4s and Ge 4p. A shell may have gaps between its marks, so its centre is a mean and needn't be a level. Weight in a distant band can pull a mark far out, and the centre too.", "Densities of states are of both spins, and are converged to about 5%, except beside narrow peaks and in dips. Those at the Fermi level are averaged over about 0.1 eV, so beside a steep edge they take in its tail.", "The rest of the states lies in shells that aren't named, such as most elements' outer s, or in no orbital, as between the atoms. Most metals' empty p shells aren't projected on, so their neighbours' counts and shares take in part of that weight.", "These states are calculated without spin–orbit coupling, which would split Hf 5d."], "values": {"filled_shells": {"Hf 5d": {"electrons_per_atom": 3.2, "centre_eV": -2.94, "lower_mark_eV": -8.0, "upper_mark_eV": -0.4}, "Rh 4d": {"electrons_per_atom": 8.3, "centre_eV": -3.36, "lower_mark_eV": -5.7, "upper_mark_eV": -1.2}, "Ge 4s": {"electrons_per_atom": 1.3, "centre_eV": -9.44, "lower_mark_eV": -11.9, "upper_mark_eV": -4.3}, "Ge 4p": {"electrons_per_atom": 2.8, "centre_eV": -4.05, "lower_mark_eV": -7.9, "upper_mark_eV": -1.3}}, "states_at_the_fermi_level_per_eV_per_atom": 0.53, "mean_states_per_eV_per_atom_in_ranges_from_the_fermi_level": {"−1.5 to 0 eV": 0.46, "−0.3 to 0 eV": 0.54, "0 to 0.3 eV": 0.43, "0 to 1.5 eV": 0.42}, "shares_at_the_fermi_level_percent": {"Hf 5d": 38, "Rh 4d": 32, "Ge 4p": 22, "Ge 4s": 5, "the rest": 4}, "states_at_the_fermi_level_per_eV_per_atom_of_its_element": {"Hf 5d": 0.79, "Rh 4d": 0.67, "Ge 4s": 0.049, "Ge 4p": 0.23}}, "structure": {"cell": {"a": 9.283, "b": 10.486, "c": 7.987}, "sites": [["Hf", "4g", 0.1631, 0.1819, 0], ["Hf", "8i", 0.1693, 0.4528, 0.2447], ["Rh", "4e", 0, 0, 0.2474], ["Rh", "8i", 0.0997, 0.7459, 0.2518], ["Ge", "4g", 0.0406, 0.6146, 0], ["Ge", "4g", 0.1338, 0.8997, 0], ["Ge", "4h", 0.044, 0.6122, 0.5], ["Ge", "4h", 0.1381, 0.9062, 0.5], ["Ge", "8i", 0.1548, 0.1831, 0.3483]], "relaxed_in": "r²SCAN", "starting_structure": "a measured one from the Crystallography Open Database"}, "ground_state": {"method": "r²SCAN", "program": "our DFT code", "energy_above_hull_meV_per_atom": 48, "magnetic_order": "none"}, "notes_on_the_results": {"notes": ["Within 1.5 eV of the Fermi level the density of states, per eV and atom and averaged over about 0.1 eV, is highest (0.63) at the lower end of that range. Within 1.5 eV of the Fermi level it is lowest (0.29) at the upper end of that range."]}, "run_times": {"this_property": ["Our DFT code, r²SCAN single point with density of states (48 atoms, 80 k-points, 441-point k-mesh for the density of states): 15 min on 16 vCPUs (Intel Xeon)."]}}